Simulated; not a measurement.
{"material": "amorphous Al₃₉Hf₃₇Nb₂₄ oxide", "nominal_atomic_percent": {"Al": 13.33, "Hf": 12.65, "Nb": 8.21, "O": 65.81}, "how_its_cells_were_made": "The learned potential PET-MAD-S 1.6 cooled 6 melts of about 102 atoms (starting temperature 3900 to 4500 K) at 85 to 99 K/ps, with its pressure corrected to DFT's, to 45% of their starting temperature, and then to 300 K in a few ps. VASP, in r²SCAN+rVV10 without spin, then relaxed each glass's atoms and volume at 0 K. Springs kept the hot anions from pairing. So fast a quench leaves more disorder than a real glass has, and the composition may really crystallise or unmix.", "cell": "Number 3 of 6. One cell's values scatter about the glass's.", "atoms_in_the_cell": {"Al": 14, "Hf": 13, "Nb": 8, "O": 67}, "structure": {"method": "A learned potential's quench, last relaxed in r²SCAN+rVV10 by our DFT code.", "cubic_cell_side_angstrom": 10.746, "positions_angstrom": {"Al": [[9.22, 9.91, 3.03], [1.63, 2.94, 9.63], [9.76, 2.8, 10.52], [7.02, 0.69, 2.36], [3.78, 1.29, 0.16], [10.17, 5.33, 8.72], [6.24, 1.28, 6.96], [8.68, 10.59, 6.26], [7.92, 4.72, 0.37], [6.69, 2.42, 9.13], [6.39, 4.16, 3.2], [0.58, 10.35, 4.77], [5.87, 6.89, 4.97], [3.89, 2.59, 7.89]], "Hf": [[0.03, 2.41, 6.95], [2.6, 5.26, 7.44], [4.89, 4.06, 0.13], [6.03, 9.73, 4.55], [2.44, 6.34, 10.5], [6.15, 5.09, 7.56], [4.07, 8.09, 7.83], [8.28, 7.49, 7.1], [8.83, 0.23, 9.24], [0.87, 8.33, 1.89], [3.05, 10.68, 6.08], [0.75, 0.94, 1.45], [4.43, 7.05, 2.36]], "Nb": [[1.0, 4.08, 2.36], [9.21, 7.77, 10.64], [3.97, 1.99, 3.15], [9.06, 2.77, 3.21], [9.32, 4.96, 5.35], [5.86, 9.54, 10.61], [1.79, 9.95, 9.53], [1.63, 7.01, 5.03]], "O": [[4.18, 10.37, 10.61], [7.11, 8.12, 5.47], [4.6, 9.45, 6.1], [2.26, 1.24, 9.87], [2.13, 2.97, 7.74], [6.53, 4.25, 9.64], [2.99, 1.04, 4.39], [5.07, 8.17, 3.9], [0.99, 0.84, 6.01], [8.04, 4.41, 3.9], [0.45, 10.22, 2.99], [9.58, 7.01, 8.77], [5.36, 0.49, 3.24], [4.47, 1.35, 6.81], [1.19, 5.43, 8.92], [5.56, 8.81, 8.91], [0.44, 7.53, 3.66], [6.5, 4.45, 1.42], [1.82, 9.2, 5.23], [2.63, 3.61, 2.95], [10.05, 0.92, 0.06], [9.55, 8.76, 1.65], [4.31, 4.17, 7.29], [8.16, 6.48, 0.58], [4.15, 5.75, 0.84], [8.94, 0.88, 2.55], [9.59, 10.06, 4.87], [0.01, 2.65, 8.96], [3.87, 6.23, 8.83], [9.83, 6.7, 5.84], [0.35, 7.42, 0.14], [9.62, 2.88, 5.22], [5.04, 3.24, 3.95], [6.65, 2.96, 7.4], [0.23, 2.24, 2.97], [7.09, 0.4, 5.73], [7.17, 2.39, 2.96], [9.33, 1.09, 7.35], [1.4, 9.9, 0.66], [1.34, 5.49, 1.28], [2.95, 4.03, 10.13], [9.92, 4.41, 7.18], [2.73, 7.72, 1.46], [10.47, 4.73, 3.66], [3.0, 6.66, 3.95], [2.41, 7.25, 6.85], [9.31, 4.53, 9.99], [1.48, 5.21, 5.75], [7.53, 5.49, 6.08], [6.81, 0.66, 8.53], [2.91, 10.03, 7.95], [4.79, 2.28, 9.45], [5.04, 6.58, 6.5], [2.56, 8.19, 9.51], [5.73, 5.8, 3.59], [0.07, 9.97, 8.96], [2.74, 1.19, 1.68], [8.1, 9.22, 10.11], [6.72, 0.3, 0.67], [5.59, 8.24, 1.12], [0.77, 2.98, 0.59], [4.74, 2.41, 1.23], [7.05, 6.63, 8.35], [9.1, 3.58, 1.44], [8.21, 2.15, 9.91], [7.46, 9.8, 3.15], [8.56, 9.41, 7.51]]}}, "density": {"method": "The volume that VASP's r²SCAN+rVV10 gave after the learned potential's quench.", "known_error": "It was 4% from the measured density (root mean square) in 45 oxide glasses and dense films.", "g_per_cm3": 6.04}, "thermal_conductivity": {"method": "Calculated by the harmonic theory of Allen and Feldman, in r²SCAN+rVV10 without spin, by our plane-wave PAW DFT code. That relaxed the cell's atoms again at its volume, to 0.003 eV/Å, and found its force constants by perturbation theory, at 500 eV and Γ. They were interpolated to 4×4×4 wavevectors, with the long-ranged forces of the Born charges. A mode's diffusivity sums its couplings to the others by the heat flux, and we gave that sum's delta function a Gaussian's standard deviation of 1.2 meV, which is four spacings of the lower half of the modes. The modes have Bose–Einstein statistics, and the structure is frozen at every temperature. Anharmonicity, the long free paths of sound waves, any electrons' heat and a film's interfaces are left out.", "known_error": "It usually reads low, and it failed its check on films. For about 55 bulk oxide glasses at room temperature, it gave a median 0.8 of the measured value, and 0.65 to 1.1 for eight in ten. About a quarter of those were measured as diffusivities, which we multiplied by our own heat capacities. For 19 oxide and nitride films the median was 0.8 too, but that range was 0.5 to 1.6, and it predicted the changes between one laboratory's films no better than assuming none. In–Zn and In–Ga–Zn oxides read 0.45 to 0.75, and no oxide of Hf or Zr could be checked. Other temperatures are nearly unchecked, and the cold values can be much lower still, as Si₃N₄'s was at 100 K.", "at_300_k_w_per_m_k": 0.858, "along_x_y_and_z_at_300_k_w_per_m_k": [0.891, 0.81, 0.873], "by_temperature_w_per_m_k": {"100 K": 0.389, "150 K": 0.556, "200 K": 0.686, "250 K": 0.784, "300 K": 0.858, "400 K": 0.954, "500 K": 1.01, "600 K": 1.04}}, "dielectric_response": {"method": "Perturbation theory in r²SCAN+rVV10 by our DFT code, on a shifted 2×2×2 mesh, with the ions' part from the harmonic modes at Γ. One soft mode can dominate that part in a cell.", "known_error": "These weren't themselves checked against measurements. In 356 oxide cells both constants were a median 2% above those of a method in VASP, whose static constant erred by about 25% against measured oxides. That one was 1.6 to 1.8 times too high for five of nine films with much La or Zr, and only 0.4 to 0.6 of the four highest measured constants, those of Nb₂O₅, SrTa₂O₆, LaLuO₃ and a bismuth borate.", "electronic_dielectric_constant": 3.94, "static_dielectric_constant": 20.6, "mean_born_charges_e": {"Al": 3.04, "Hf": 5.09, "Nb": 5.58, "O": -2.29}}, "run_times": ["r²SCAN+rVV10 relaxation, perturbation theory with a field and Allen–Feldman sums in our DFT code (102 atoms): 639 s on 16 vCPUs (AMD EPYC)."]}